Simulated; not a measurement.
{"material": "amorphous SiO₂/largely crystalline HfO₂ with an oxide layer of 75% W and 25% Ge", "family": "dipole layers between amorphous silica and largely crystalline hafnia", "design": {"dopant": "W", "codopant": "Ge", "share": 25}, "added_cations_1e14_per_cm2": {"Ge": 1.81, "W": 5.44}, "method": "Learned potentials made this structure. NEP89 quenched the two films, and PET-MAD relaxed them, and then, with every mass set to 25 u, melted the middle of the stack at 5000 K, held it at 3200 K for 4.5 ps, cooled it to 1400 K in 9 ps and then to 100 K, and relaxed it. r²SCAN at 500 eV (PAW, Γ point, dipole correction) then relaxed it for up to 12 steps, towards 0.12 eV/Å. Atoms tagged 0 stayed where the potentials put them, and those tagged 2 moved as one body. The undoped stacks' and crystalline oxides' values were calculated beforehand in the DFT code, with the same PAW files. A threshold shift is the vacuum step of a blank, which is the same stack with a layer of HfO₂, less this stack's.", "check_against_measurements": "This method missed its check: for six elements, differences between mean shifts were 0.32 V off, where 0.25 was allowed and predicting no change gives 0.44. That supports a large change's direction, and not its size. The other quantities are unchecked. No measured shift was compared for Ge. No measured shift was compared for W.", "limits": "There is no silicon channel, gate metal or fixed charge, and the layer was put at the interface by hand. The potentials have no explicit long-range electrostatics. PET-MAD's energies favour large dipoles more than r²SCAN's do, so it probably exaggerates differences between layers. The slab's free faces can set its gap. The melt's height is fixed by an assumed volume for each oxide, which the added thickness mostly repeats.", "note": "This is one small glass. Its step scatters from glass to glass by 0.6 to 1.2 V, depending on the layer, so only the mean of many is a prediction. A state's shares are as the DFT code divides it among the atoms, and another division would give other shares.", "zero_of_the_shifts": "The blank only adds HfO₂ to HfO₂, which should shift nothing, yet its vacuum step lies 0.26 ± 0.05 V from that of the stack with no layer, for an unknown cause. So the zero of these shifts is unsure by about that much, and those from the blank were mostly more negative than the measured ones.", "threshold_shift_of_all_cells_V": {"mean": -0.291, "standard_error": 0.09, "cells": 120, "mean_from_the_stack_with_no_layer": -0.028}, "r2SCAN": {"vacuum_step_hafnia_less_silica_eV": -3.052, "slab_gap_eV": 2.063, "highest_filled_state_shares": {"O": 0.95, "Si": 0.01, "Hf": 0.03, "W": 0.01, "Ge": 0.0}, "lowest_empty_state_shares": {"O": 0.37, "Si": 0.0, "Hf": 0.06, "W": 0.58, "Ge": 0.0}, "threshold_shift_V": 1.128, "largest_force_left_eV_per_angstrom": 0.151, "dopants": {"Ge": {"effective_coordination_number": 4.42, "oxygen_bond_angstrom": 1.778, "share_of_its_oxygens_on_Si": 0.33, "share_of_its_oxygens_on_Hf": 0.56}, "W": {"effective_coordination_number": 4.67, "oxygen_bond_angstrom": 1.858, "share_of_its_oxygens_on_Si": 0.07, "share_of_its_oxygens_on_Hf": 0.64}}, "Si_O_Si_bridges": 45, "oxygens_on_one_Si": 6, "O_O_bonds": 0}, "structure_from_the_learned_potentials": {"cell_angstrom": [10.5, 10.5, 30.0], "elements": "O O O O O Si O Si O O O O Si O Si O Si O Si O O O O Si O Si Si Si O Si O O O Si O Si Si O Si Si O O Si O O Si O Si O O O O O O O Si Si O O O O Si O O O O O O Si O O Si O O O O Hf O Hf Hf Hf Hf O O O O O O O Hf O O O O O O Hf O Hf Hf O O O O O O Hf O O O O Hf O Hf O O O Hf O Hf O O O O Hf O O O O O Hf Hf Hf O O Hf Hf O O Hf O Hf Hf Hf O W Ge O O O O O O O O O O O O O O O O Ge O W W W O O W O W O", "tags": "111010001010100110011111111010010001111111010010001100111010000001000010112111222221212221211121221211112122112121212222221122122212111112112112111111111111111111111111111111", "positions_angstrom": [[4.121, 2.041, 9.896], [2.403, 7.857, 9.892], [3.693, 6.323, 11.602], [7.817, 4.798, 7.877], [10.429, 3.317, 11.58], [1.522, 1.25, 6.126], [5.402, 3.393, 7.62], [4.64, 0.647, 6.258], [5.648, 9.796, 12.948], [2.52, 8.545, 5.306], [4.115, 4.713, 9.641], [1.077, 5.396, 6.607], [4.313, 0.56, 9.282], [9.558, 6.74, 7.838], [8.636, 4.002, 6.721], [9.57, 1.455, 9.698], [2.672, 7.588, 11.507], [3.071, 0.876, 6.012], [10.462, 2.067, 8.48], [3.333, 8.939, 12.062], [1.45, 7.105, 12.476], [7.809, 6.704, 9.912], [5.647, 2.924, 11.903], [0.414, 4.198, 10.307], [10.366, 0.743, 12.161], [10.493, 7.277, 13.162], [4.466, 10.068, 11.914], [1.106, 8.886, 6.024], [7.421, 5.002, 11.833], [4.436, 5.568, 5.625], [0.708, 10.421, 5.564], [0.95, 3.089, 9.292], [4.964, 9.688, 5.624], [10.241, 6.297, 6.419], [1.336, 2.779, 5.521], [7.031, 9.011, 13.147], [3.172, 4.956, 10.931], [8.147, 2.177, 11.875], [4.21, 2.405, 11.498], [9.633, 1.912, 11.321], [1.62, 5.223, 10.553], [9.638, 4.962, 9.721], [2.011, 4.146, 6.153], [10.468, 8.85, 13.415], [1.316, 8.785, 7.65], [4.153, 4.334, 8.105], [3.829, 1.024, 12.232], [5.995, 3.208, 6.096], [0.04, 7.7, 5.641], [4.352, 5.691, 7.246], [9.417, 6.722, 12.095], [7.295, 8.963, 14.772], [7.597, 3.036, 5.99], [9.241, 5.176, 5.752], [2.909, 10.288, 9.071], [9.696, 10.251, 13.259], [7.893, 6.505, 11.554], [9.753, 3.099, 7.462], [3.997, 2.178, 15.397], [5.626, 4.54, 5.231], [3.855, 8.33, 7.545], [4.02, 8.399, 5.916], [4.667, 7.1, 5.179], [5.421, 1.825, 5.492], [1.115, 1.322, 7.672], [5.095, 10.156, 10.395], [2.792, 3.655, 7.506], [5.012, 0.698, 7.842], [2.661, 8.774, 8.568], [3.067, 4.83, 5.111], [3.182, 3.61, 11.825], [8.626, 5.834, 8.807], [3.975, 2.97, 19.025], [5.749, 2.012, 17.536], [2.258, 2.055, 24.887], [9.355, 6.273, 18.024], [3.964, 9.516, 20.849], [5.551, 8.301, 20.547], [7.508, 8.453, 24.46], [2.256, 5.866, 23.365], [0.508, 8.454, 24.463], [0.508, 3.202, 24.462], [7.508, 6.98, 23.072], [9.222, 8.328, 21.177], [0.507, 9.704, 22.878], [4.08, 0.303, 19.327], [0.508, 1.731, 23.073], [5.759, 7.308, 24.886], [0.508, 4.454, 22.88], [5.852, 6.622, 19.319], [9.256, 9.747, 24.834], [8.808, 4.506, 16.149], [2.236, 5.521, 21.271], [2.433, 8.194, 20.653], [9.257, 2.055, 24.886], [9.254, 3.0, 20.829], [4.008, 8.452, 24.464], [7.507, 1.73, 23.072], [5.759, 1.559, 19.473], [5.757, 5.866, 23.364], [3.956, 5.747, 19.333], [2.298, 2.962, 20.856], [5.746, 5.582, 21.243], [7.471, 0.284, 19.411], [2.257, 7.306, 24.889], [0.235, 7.843, 19.38], [5.757, 0.617, 23.362], [9.258, 7.306, 24.888], [5.763, 0.252, 21.285], [7.562, 2.645, 19.318], [4.005, 4.452, 22.881], [0.543, 9.384, 20.814], [7.507, 9.703, 22.877], [2.102, 6.562, 19.362], [4.006, 9.702, 22.879], [5.676, 3.03, 20.92], [2.255, 9.748, 24.837], [2.257, 0.617, 23.363], [0.508, 6.981, 23.073], [9.258, 0.618, 23.361], [5.757, 2.057, 24.887], [5.757, 4.498, 24.839], [10.098, 6.539, 14.635], [9.218, 5.619, 20.98], [7.507, 3.202, 24.463], [4.008, 1.73, 23.074], [7.144, 1.224, 15.435], [4.007, 6.979, 23.076], [7.505, 4.453, 22.88], [2.254, 4.497, 24.84], [7.449, 4.143, 20.732], [9.258, 5.867, 23.364], [7.406, 9.329, 20.765], [9.658, 10.332, 18.118], [8.727, 1.873, 17.382], [2.35, 1.481, 19.375], [3.982, 4.27, 20.775], [9.257, 4.496, 24.836], [2.221, 0.302, 21.258], [7.197, 2.999, 16.131], [5.758, 9.748, 24.836], [0.549, 3.984, 20.747], [8.388, 10.476, 16.249], [4.008, 3.202, 24.464], [2.685, 1.603, 17.33], [0.689, 9.064, 17.562], [7.152, 3.444, 12.554], [1.581, 10.065, 16.411], [7.426, 6.827, 16.075], [9.533, 0.365, 20.856], [6.986, 7.6, 12.335], [2.877, 4.417, 17.039], [4.484, 9.772, 16.087], [5.5, 4.232, 16.46], [1.371, 10.131, 19.06], [7.104, 5.154, 19.083], [9.844, 8.367, 16.561], [5.244, 7.321, 17.514], [1.954, 7.743, 17.652], [9.643, 0.328, 14.748], [7.153, 3.626, 14.256], [5.079, 7.577, 14.696], [0.84, 5.079, 19.177], [9.195, 6.976, 19.782], [6.932, 9.421, 17.144], [3.204, 0.498, 15.749], [5.833, 8.287, 16.08], [9.06, 6.253, 16.231], [0.365, 2.175, 19.207], [8.255, 9.89, 12.587], [4.108, 3.221, 17.008], [2.519, 0.265, 14.222], [9.091, 1.53, 19.214], [7.644, 7.741, 19.406]]}, "structure_after_r2SCAN": {"cell_angstrom": [10.5, 10.5, 30.0], "elements": "O O O O O Si O Si O O O O Si O Si O Si O Si O O O O Si O Si Si Si O Si O O O Si O Si Si O Si Si O O Si O O Si O Si O O O O O O O Si Si O O O O Si O O O O O O Si O O Si O O O O Hf O Hf Hf Hf Hf O O O O O O O Hf O O O O O O Hf O Hf Hf O O O O O O Hf O O O O Hf O Hf O O O Hf O Hf O O O O Hf O O O O O Hf Hf Hf O O Hf Hf O O Hf O Hf Hf Hf O W Ge O O O O O O O O O O O O O O O O Ge O W W W O O W O W O", "tags": "111010001010100110011111111010010001111111010010001100111010000001000010112111222221212221211121221211112122112121212222221122122212111112112112111111111111111111111111111111", "positions_angstrom": [[3.994, 2.018, 9.896], [2.458, 7.868, 9.907], [3.814, 6.354, 11.567], [7.817, 4.798, 7.877], [10.433, 3.331, 11.574], [1.522, 1.25, 6.126], [5.402, 3.393, 7.62], [4.64, 0.647, 6.258], [5.82, 9.744, 12.804], [2.52, 8.545, 5.306], [4.13, 4.696, 9.644], [1.077, 5.396, 6.607], [4.273, 0.57, 9.246], [9.558, 6.74, 7.838], [8.636, 4.002, 6.721], [9.546, 1.486, 9.701], [2.797, 7.623, 11.499], [3.071, 0.876, 6.012], [10.462, 2.067, 8.48], [3.431, 9.001, 12.062], [1.62, 7.088, 12.492], [7.791, 6.668, 9.918], [5.84, 3.01, 11.447], [0.445, 4.206, 10.306], [10.49, 0.734, 12.071], [10.633, 7.306, 13.066], [4.601, 10.096, 11.856], [1.106, 8.886, 6.024], [7.772, 4.958, 11.928], [4.436, 5.568, 5.625], [0.708, 10.421, 5.564], [0.956, 3.088, 9.292], [4.964, 9.688, 5.624], [10.241, 6.297, 6.419], [1.336, 2.779, 5.521], [7.182, 8.958, 13.042], [3.248, 4.967, 10.964], [8.244, 2.096, 12.043], [4.344, 2.448, 11.43], [9.677, 1.912, 11.317], [1.68, 5.175, 10.63], [9.686, 4.997, 9.712], [2.011, 4.146, 6.153], [10.688, 8.874, 13.356], [1.316, 8.785, 7.65], [4.153, 4.334, 8.105], [4.145, 1.094, 12.3], [5.995, 3.208, 6.096], [0.04, 7.7, 5.641], [4.352, 5.691, 7.246], [9.588, 6.85, 11.931], [7.342, 9.027, 14.682], [7.597, 3.036, 5.99], [9.241, 5.176, 5.752], [2.88, 10.288, 9.071], [9.848, 10.228, 13.159], [8.053, 6.478, 11.53], [9.753, 3.099, 7.462], [4.004, 2.372, 15.14], [5.626, 4.54, 5.231], [3.855, 8.33, 7.545], [4.02, 8.399, 5.916], [4.667, 7.1, 5.179], [5.421, 1.825, 5.492], [1.115, 1.322, 7.672], [5.125, 10.185, 10.319], [2.792, 3.655, 7.506], [5.012, 0.698, 7.842], [2.661, 8.774, 8.568], [3.067, 4.83, 5.111], [3.378, 3.655, 11.912], [8.626, 5.834, 8.807], [3.964, 3.094, 18.728], [5.722, 2.064, 17.236], [2.306, 2.119, 24.59], [9.427, 6.262, 17.834], [4.006, 9.594, 20.549], [5.596, 8.388, 20.257], [7.555, 8.517, 24.163], [2.304, 5.93, 23.068], [0.555, 8.518, 24.166], [0.555, 3.266, 24.165], [7.556, 7.044, 22.775], [9.267, 8.407, 20.897], [0.554, 9.768, 22.581], [4.124, 0.405, 19.042], [0.556, 1.795, 22.775], [5.806, 7.372, 24.589], [0.556, 4.518, 22.582], [5.872, 6.754, 18.979], [9.303, 9.811, 24.536], [8.758, 4.512, 15.918], [2.275, 5.592, 20.986], [2.49, 8.268, 20.365], [9.304, 2.119, 24.589], [9.258, 3.079, 20.524], [4.056, 8.516, 24.166], [7.554, 1.794, 22.775], [5.799, 1.646, 19.162], [5.804, 5.93, 23.067], [4.002, 5.836, 19.043], [2.37, 3.024, 20.618], [5.792, 5.674, 20.946], [7.539, 0.42, 19.172], [2.305, 7.37, 24.591], [0.299, 7.905, 19.121], [5.804, 0.681, 23.065], [9.305, 7.37, 24.59], [5.804, 0.326, 20.99], [7.573, 2.787, 18.982], [4.053, 4.516, 22.584], [0.575, 9.478, 20.516], [7.554, 9.767, 22.579], [2.15, 6.64, 19.071], [4.053, 9.766, 22.582], [5.696, 3.114, 20.612], [2.302, 9.812, 24.539], [2.304, 0.681, 23.066], [0.555, 7.044, 22.776], [9.305, 0.682, 23.064], [5.805, 2.121, 24.59], [5.804, 4.562, 24.541], [10.147, 6.537, 14.482], [9.256, 5.695, 20.703], [7.555, 3.266, 24.166], [4.055, 1.794, 22.776], [7.284, 1.284, 15.278], [4.054, 7.043, 22.779], [7.553, 4.517, 22.582], [2.302, 4.561, 24.542], [7.454, 4.263, 20.416], [9.305, 5.931, 23.066], [7.454, 9.406, 20.477], [9.721, 10.312, 17.949], [8.892, 1.916, 17.202], [2.388, 1.56, 19.104], [4.022, 4.362, 20.479], [9.304, 4.56, 24.539], [2.268, 0.378, 20.974], [7.172, 3.058, 15.947], [5.805, 9.812, 24.538], [0.615, 4.031, 20.462], [8.429, 10.466, 16.108], [4.055, 3.266, 24.166], [2.647, 1.736, 17.044], [0.743, 9.121, 17.303], [7.184, 3.419, 12.451], [1.636, 10.116, 16.135], [7.486, 6.9, 15.961], [9.568, 0.452, 20.659], [7.116, 7.498, 12.366], [2.813, 4.564, 16.684], [4.404, 9.926, 15.577], [5.497, 4.404, 16.388], [1.477, 10.194, 18.777], [7.106, 5.268, 18.777], [9.888, 8.381, 16.356], [5.147, 7.573, 17.282], [2.012, 7.8, 17.373], [9.714, 0.304, 14.64], [6.804, 3.615, 14.114], [5.245, 7.499, 14.54], [0.936, 5.113, 18.903], [9.242, 7.053, 19.504], [6.901, 9.501, 16.999], [3.104, 0.742, 15.427], [5.722, 8.534, 15.831], [9.079, 6.259, 16.046], [0.436, 2.25, 19.011], [8.442, 9.766, 12.475], [4.07, 3.406, 16.757], [2.24, 0.745, 13.983], [9.119, 1.659, 19.004], [7.692, 7.824, 19.135]]}, "run_times": ["melt and quench of 2 cells with the learned potential PET-MAD, 64 runs (174 atoms): 2,269 to 6,109 s each on 4 vCPUs (AMD EPYC, Intel Xeon).", "r²SCAN relaxation, 127 runs (174 atoms): 127 to 1,361 s each on 16 vCPUs (AMD EPYC, Intel Xeon).", "HSE06 single point, 4 runs (174 atoms): 421 to 807 s each on 16 vCPUs (AMD EPYC, Intel Xeon)."]}